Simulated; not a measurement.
{"formula": "HfO2", "space_group": "Pca2_1", "property": "point defect", "of": {"defect": "interstitial P"}, "method": {"name": "HSE06 supercell at one k-point, with the atoms relaxed from where r²SCAN left them after a search in PBEsol, and corrected for its size, with r²SCAN's changes of energy in a larger supercell of 192 atoms", "program": "VASP 6.6.1, with our DFT code for the band gap and the permittivities, and pydefect 0.10.1 for the correction", "known_error": "This sort of defect wasn't checked systematically, but donors' levels deeper than 0.1 eV were 0.3 eV from measured ones on average, and anion vacancies' 0.5 eV; those tests had no larger supercell and no relaxation in the hybrid. This method failed a later check on impurities of many sorts, though it would have passed without the cases in Ge. It missed 11 of 52 measured levels, and we allowed at most a fifth. With each missed one put at a band edge, it was off by 17% of the gap on average, and a guess of mid-gap by 24%. That leaves out 54 more, which it hadn't settled or hadn't been run for. Of the 33 in hosts other than Ge it missed 2, and was off by 9%, against that guess's 24%."}, "notes": ["Charges from +5 to −3 were calculated, in a supercell of 96 atoms whose images lie 10.5 Å apart. There, at one mean-value k-point, away from Γ, VASP relaxed 56 defect structures with PBEsol, and then, with r²SCAN, the best at each charge that the defect held. A relaxation stops, often at its first step in the second functional, once it is predicted to gain under 4 meV more in the first or 8 meV in the second, and that gain is counted. One that runs out of steps may have up to 50 meV left. The size correction (after Kumagai and Oba) uses a static permittivity of 19 to 24 by axis.", "Only its likeliest places were calculated, so a lower one may have been missed. Only the nearest neighbours are listed, so longer bonds may be left out.", "The remaining notes are on the crystal's structure and ground state.", "The gap in r²SCAN is typically 20 to 30% too narrow, by our tests."], "caution": "Some of these results are doubtful; see the notes after them.", "structure": {"cell": {"a": 5.247, "b": 5.031, "c": 5.06}, "sites": [["Hf", "4a", 0.0325, 0.233, 0], ["O", "4a", 0.133, 0.43, 0.3602], ["O", "4a", 0.2321, 0.9611, 0.7499]], "relaxed_in": "r²SCAN", "starting_structure": "a calculated one from the Materials Project"}, "values": {"host_band_gap_eV": 6.08, "stable_charges": [5, 3, 1, -1, -3], "transition_levels": [{"charges": "+5/+3", "above_valence_band_eV": 2.55, "below_conduction_band_eV": 3.53}, {"charges": "+3/+1", "above_valence_band_eV": 3.5, "below_conduction_band_eV": 2.58}, {"charges": "+1/-1", "above_valence_band_eV": 3.85, "below_conduction_band_eV": 2.23}, {"charges": "-1/-3", "above_valence_band_eV": 4.32, "below_conduction_band_eV": 1.76}]}, "ground_state": {"method": "r²SCAN", "program": "our DFT code", "energy_above_hull_meV_per_atom": 20, "magnetic_order": "none"}, "notes_on_the_results": {"notes": ["VASP then relaxed the perfect cell and nine of the defect's structures in HSE06, on the same lattice. The perfect cell's atoms moved by up to 0.01 Å, which gained 0.02 eV, and the defect's structures were given the same moves beforehand. The valence-band top is the perfect cell's highest level, moved by r²SCAN's step from its k-point to the true top, and the gap of 6.1 eV is HSE06's by our DFT code. These values leave out spin–orbit coupling, which narrows the ground state's gap by 0.05 eV.", "With r²SCAN, VASP also relaxed the states that are stable or nearly so in a larger supercell, of 192 atoms whose images lie 14.3 Å apart, and corrected them likewise. That changed their energies by +0.95 eV at +5, +0.22 eV at +4, +0.15 eV at +3, +0.13 eV at +2, +0.03 eV at +1, −0.07 eV at 0, −0.14 eV at −1, −0.16 eV at −2 and −0.20 eV at −3. HSE06 wasn't run in that cell, and its energies at those charges are given the same changes. A still larger cell might move a level by up to as much again, either way.", "As the Fermi level rises through the gap, the defect's charge goes from +5 to +3, then +1, then −1, then −3. (+5/+3) lies 2.55 eV above the valence-band top and 3.53 eV below the conduction-band bottom. It takes more than one electron at once (negative U), and there the charge +4 lies 1.24 eV higher. (+3/+1) lies 3.50 eV above the valence-band top and 2.58 eV below the conduction-band bottom. It takes more than one electron at once (negative U), and there the charge +2 lies 0.84 eV higher. (+1/−1) lies 3.85 eV above the valence-band top and 2.23 eV below the conduction-band bottom. It takes more than one electron at once (negative U), and there the charge 0 lies 0.56 eV higher. (−1/−3) lies 4.32 eV above the valence-band top and 1.76 eV below the conduction-band bottom. It takes more than one electron at once (negative U), and there the charge −2 lies 0.80 eV higher.", "Counting from the valence-band top, the study from r²SCAN's energies, in the same gap, has (+5/+3) at 2.32 eV; (+3/+1) at 3.43 eV; (+1/−1) at 3.72 eV; (−1/−3) at 4.20 eV.", "At a charge of −3, it has 5 Hf at 2.38 to 2.83 Å and 7 O at 2.60 to 2.86 Å, and one O atom has moved 1.3 Å away from it. At a charge of −1, it has 1 O at 1.70 Å, and one O atom has moved 1.0 Å away from it. At a charge of +1, it has 2 O at 1.63 to 1.68 Å, and one Hf atom has moved 1.1 Å away from it. At a charge of +3, it has 3 O at 1.57 to 1.60 Å, and one Hf atom has moved 1.4 Å away from it. At a charge of +5, it has 6 O at 1.68 to 1.73 Å, and one O atom has moved 1.1 Å towards it.", "The defect's own relaxation in HSE06 gained 0.04 eV at +5, 0.04 eV at +4, 0.03 eV at +3, 0.02 eV at +2, 0.03 eV at +1, 0.02 eV at 0, 0.03 eV at −1, 0.03 eV at −2 and 0.03 eV at −3.", "At a charge of +5 the correction for the cell's size is 2.4 eV. It takes the charge as a point, and hasn't been tested here at so high a charge, so what rests on that state is less sure than usual.", "HSE06 often makes so wide a gap too narrow, by a few tenths of an eV or, in the widest, by over 2 eV, so levels may lie further from one edge or both than is given, and one just inside the true gap may be missed.", "The functionals r²SCAN, HSE06 and DD-RSH-CAM agree that this defect can turn positive (a donor level) or negative (an acceptor level), and that it is stable at a charge of +5, +3, +1, −1 and −3. A level counts here however deep it is, and needn't dope the crystal. Of the levels that can be compared, (+5/+3) differs most: r²SCAN, HSE06 and DD-RSH-CAM put it 38%, 42% and 46% of the way up their gaps, and differ by 8% of the gap. These results aren't independent: each hybrid starts from r²SCAN's structures and spins and tries no other charge, and r²SCAN takes HSE06's band edges.", "Across a series of dopants between the atoms in this crystal, r²SCAN and HSE06 mostly agree on the trend of the levels that both give as values. Among 16 dopants, 75 pairs of those levels have the same charges and lie at least 5% of the gap apart in some functional, and both put 74 of these pairs in the same order. That leaves out any level that one of them doesn't settle, on which they may agree less. On whether a dopant can turn positive, negative, both or neither anywhere in the gap, they agree for 17 of the 17 whose stable charges both give. DD-RSH-CAM has too few of those levels to be compared.", "The remaining notes are on the crystal's structure and ground state.", "The crystal lies 20 meV per atom above another structure of this formula, a measured one (COD 1528988) in space group P2_1/c."]}, "run_times": {"this_property": ["Our DFT code, r²SCAN single point (12 atoms, 96 k-points): 13 s on 4 vCPUs (AMD EPYC).", "Our DFT code, HSE06 single point with band energies (12 atoms, 36 k-points, bands at 10 k-points): 60 s on 16 vCPUs (AMD EPYC).", "Our DFT code, r²SCAN single point with band energies (12 atoms, 128 k-points, bands at 4 k-points): 17 s on 4 vCPUs (AMD EPYC).", "Our DFT code, r²SCAN DFPT Γ-point phonons, permittivity and Born charges with their ground state (12 atoms, 96 k-points, further k-points of its own for the field's response): 32 s on 16 vCPUs (AMD EPYC).", "pydefect, finite-size charge corrections, 76 runs: 1 to 4 s each on 4 vCPUs (AMD EPYC), summing to 3.0 min.", "Its runs, timed or not, include those on the perfect crystal, and the semilocal search for the defect's structures."]}}